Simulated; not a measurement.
{"formula": "Al4TiO8", "space_group": "C2/m", "property": "thermal expansion", "method": {"name": "the quasi-harmonic approximation to first order (Grüneisen's relation), by finite displacements in r²SCAN", "program": "The DFT code for the forces and stresses, with our own scripts for the phonons and their sums", "known_error": "In our test of r²SCAN on 31 insulators without moments, mostly simple and all bonded in three dimensions, the mean coefficient near 300 K was typically 9% from the measured one, and nine in ten were within 20%, while the seven whose axes were compared, all uniaxial, were typically 1 × 10⁻⁶/K off along an axis and 4 at worst, which a crystal that expands more may exceed."}, "notes": ["The phonons are frozen waves at 6 special wavevectors, in supercells of up to 52 atoms, with the crystal pulled and pushed by up to 0.8%.", "The modes and the stiffness are kept as at 0 K, so above 300 K a real crystal's coefficient usually rises further than these do.", "The full quasi-harmonic approximation, which lets the crystal soften as it swells and here, as a simplification, takes each frequency as a straight line in the strain, tends to overshoot in insulators.", "The listed modes are at the volume of 0 K, and their Grüneisen parameters are for pressure from all sides. A single mode's is less sure than a group's, above all at a low frequency.", "Left out are defects, melting and other changes of phase, and any anharmonicity beyond the modes' shift with strain.", "A mean coefficient is over the directions, and at one temperature unless a range is named. The bulk moduli are Reuss's bound. Those at 0 and 300 K are the static lattice's at those temperatures' volumes, so they have only the softening that comes from swelling. The modes are grouped by frequency, and their Grüneisen parameters are weighted by heat capacity. Those, the thermal pressures and any compliances are at the volume of 0 K with zero-point motion, and the mean coefficient is the thermal pressure over three times the modulus there.", "Wavevectors q are in the reciprocal axes of the conventional cell.", "The remaining notes are on the crystal's structure and ground state.", "The gap in r²SCAN is typically 20 to 30% too narrow, by our tests."], "caution": "Some of these results are doubtful; see the notes after them.", "values": {"mean_linear_expansion_at_300_K_1e-6_per_K": 4.5, "expansion_by_axis_at_300_K_1e-6_per_K": {"a": 2.3, "b": 6.6, "c": 4.9}, "principal_expansions_at_300_K_1e-6_per_K": [1.9, 5.1, 6.6], "mean_linear_expansion_by_temperature_1e-6_per_K": {"100 K": null, "200 K": 2.9, "300 K": 4.5, "400 K": 5.5, "500 K": 6.0, "700 K": 6.6, "1000 K": 7.0, "1300 K": 7.1}, "mean_linear_expansion_from_300_to_1000_K_1e-6_per_K": 6.3, "fully_quasi_harmonic_expansion_at_300_K_1e-6_per_K": 4.6, "mean_gruneisen_parameter_at_300_K": 0.89, "mean_frequency_by_third_of_the_modes_cm-1": {"lowest": 248, "middle": 449, "highest": 715}, "gruneisen_parameter_by_third_of_the_modes": {"lowest": 0.6, "middle": 1.1, "highest": 1.2}, "part_of_mean_expansion_by_third_of_the_modes_1e-6_per_K": {"lowest": 1.3, "middle": 1.9, "highest": 1.3}, "thermal_pressure_at_300_K_MPa_per_K": 2.4, "zero_point_swelling_percent_of_volume": 0.81, "volume_at_300_K_Å3_per_atom": 10.27, "density_at_300_K_g_per_cm3": 3.53, "static_bulk_modulus_GPa": 179, "bulk_modulus_at_0_K_GPa": 175, "bulk_modulus_at_300_K_GPa": 174, "heat_capacity_at_constant_pressure_at_300_K_J_per_K_mol_atoms": 16.6, "specific_heat_at_300_K_J_per_g_K": 0.759, "calculated_wavevectors": [{"at": "q = (0, 0, 1/2)", "percent_of_zone": 12.5, "modes_as_cm-1_and_gruneisen_parameter": [[76, 2.4], [106, 0.1], [108, 0.3], [120, -0.1], [133, 3.6], [196, 1.02], [205, 0.35], [246, 0.59], [253, 0.25], [254, 0.54], [256, -0.39], [297, 0.88], [307, -0.03], [312, 1.66], [334, 0.25], [344, 1.75], [376, 1.05], [393, 1.13], [417, 0.91], [433, 0.85], [457, 1.68], [477, 1.66], [501, 0.91], [525, 1.43], [546, 1.48], [548, 1.29], [552, 1.23], [554, 1.07], [576, 0.6], [639, 1.71], [675, 1.46], [732, 1.05], [762, 0.99], [782, 0.96], [789, 0.83], [798, 1.33], [800, 1.32], [891, 1.12], [896, 0.9]]}, {"at": "q = (1, 0, 0)", "percent_of_zone": 12.5, "modes_as_cm-1_and_gruneisen_parameter": [[82, 2.0], [96, -1.2], [158, -0.6], [171, 0.38], [173, 1.23], [179, 0.29], [201, 2.54], [214, 0.58], [230, 0.43], [252, 0.31], [270, 0.16], [278, 0.48], [317, 1.6], [326, 0.57], [340, 1.85], [355, 1.06], [383, 1.08], [400, 0.98], [401, 0.85], [421, 1.73], [432, 0.85], [441, 0.85], [523, 0.9], [526, 1.14], [541, 1.37], [549, 1.28], [553, 1.23], [557, 1.24], [578, 1.42], [592, 0.9], [689, 1.21], [715, 1.26], [769, 1.24], [778, 1.05], [797, 1.02], [798, 1.33], [800, 1.32], [890, 1.06], [892, 0.8]]}, {"at": "q = (1/4, 1/4, 1/4)", "percent_of_zone": 25.0, "modes_as_cm-1_and_gruneisen_parameter": [[153, 0.1], [169, 0.4], [201, 0.81], [220, 0.19], [236, -0.22], [253, 0.22], [269, 0.12], [289, -0.04], [298, 0.05], [304, 0.81], [308, 0.53], [328, 1.07], [333, 1.28], [361, 0.81], [383, 0.87], [404, 1.39], [409, 1.01], [416, 1.23], [447, 1.24], [453, 1.26], [461, 1.17], [479, 1.16], [496, 1.01], [497, 1.6], [514, 0.89], [525, 1.01], [543, 0.96], [585, 1.34], [594, 1.42], [624, 1.39], [695, 1.26], [705, 1.41], [717, 1.18], [729, 1.14], [741, 1.28], [783, 0.94], [814, 1.01], [847, 1.07], [892, 1.0]]}, {"at": "q = (3/4, 1/4, −3/4)", "percent_of_zone": 25.0, "modes_as_cm-1_and_gruneisen_parameter": [[136, -0.4], [197, 1.01], [201, 0.58], [219, 0.49], [223, 0.6], [252, 0.52], [265, 0.04], [286, -0.01], [305, 0.32], [307, 0.22], [328, 0.58], [342, 1.05], [347, 0.96], [368, 0.93], [388, 0.99], [406, 1.22], [407, 1.29], [416, 1.39], [424, 0.97], [446, 1.41], [459, 1.01], [466, 1.01], [472, 1.03], [496, 1.3], [516, 0.81], [529, 0.84], [540, 1.08], [583, 1.66], [603, 1.24], [610, 1.26], [682, 1.2], [701, 1.45], [724, 1.23], [736, 1.21], [742, 1.32], [808, 0.99], [818, 1.02], [846, 1.09], [872, 0.97]]}, {"at": "q = (1/2, 1/2, 1/2)", "percent_of_zone": 12.5, "modes_as_cm-1_and_gruneisen_parameter": [[115, 2.5], [240, 0.85], [249, 0.77], [255, 0.55], [265, -0.18], [268, 0.48], [276, 0.09], [296, -0.09], [301, 1.32], [302, 0.98], [327, 0.46], [329, 0.55], [341, 0.65], [369, 0.9], [385, 0.64], [402, 0.78], [418, 1.52], [427, 0.9], [454, 1.19], [470, 1.77], [480, 0.98], [513, 1.2], [519, 1.0], [523, 0.81], [551, 1.22], [584, 1.48], [592, 1.45], [598, 1.46], [607, 0.76], [609, 0.9], [693, 0.88], [720, 1.13], [731, 0.93], [738, 1.2], [742, 1.4], [749, 1.33], [759, 1.23], [800, 1.13], [815, 1.07]]}, {"at": "q = (1/2, 1/2, 0)", "percent_of_zone": 12.5, "modes_as_cm-1_and_gruneisen_parameter": [[115, 2.5], [236, 0.05], [250, 1.54], [254, 1.09], [258, -0.34], [265, 0.56], [269, 0.31], [286, 0.12], [308, 0.09], [320, 0.93], [321, 0.27], [336, 1.1], [354, 1.23], [360, 0.18], [391, 0.71], [401, 0.76], [417, 1.09], [426, 1.33], [444, 1.34], [470, 1.33], [470, 1.23], [513, 1.11], [520, 0.96], [543, 0.92], [557, 1.25], [575, 1.42], [588, 1.54], [593, 1.44], [608, 0.85], [616, 0.81], [695, 1.0], [712, 1.11], [731, 1.0], [740, 1.19], [744, 1.36], [748, 1.25], [758, 1.24], [796, 1.15], [819, 1.06]]}]}, "structure": {"cell": {"a": 11.724, "b": 2.935, "c": 9.248, "beta": 123.82}, "sites": [["Al", "4i", 0.238, 0, 0.6323], ["Al", "4i", 0.4631, 0, 0.2892], ["Ti", "2a", 0, 0, 0], ["O", "4i", 0.1047, 0, 0.6846], ["O", "4i", 0.1702, 0, 0.2259], ["O", "4i", 0.3564, 0, 0.5435], ["O", "4i", 0.439, 0, 0.0834]], "relaxed_in": "r²SCAN", "starting_structure": "a calculated one, made by putting other elements into a structure from the Materials Project or the Crystallography Open Database and relaxing it with the learned potential PET-OMat"}, "ground_state": {"method": "r²SCAN", "program": "dft", "energy_above_hull_meV_per_atom": 21, "magnetic_order": "none"}, "notes_on_the_results": {"notes": ["As a check, a set that samples the zone more coarsely (3 special wavevectors, in supercells of up to 52 atoms) gives a mean coefficient of 4.5 × 10⁻⁶/K and a mean Grüneisen parameter of 0.89, both at 300 K. In one direction the two sets' coefficients differ by up to 0.2 × 10⁻⁶/K. Both sets were chosen by the learned potential PET-OMAD, which gives 4.7 × 10⁻⁶/K for the mean coefficient at 300 K, on a structure that the potential relaxed and DFT didn't.", "At 100 K these wavevectors give a mean coefficient of 0.9 × 10⁻⁶/K, which may be far off and isn't counted as a result, since they stand poorly for the lowest modes.", "In the coarser set of wavevectors, the Grüneisen parameters of the groups of modes differ by up to 0.02, and their mean frequencies by up to 1%.", "Modes with a negative Grüneisen parameter cancel 2% of what the rest adds to the mean coefficient. In the coarser set that share is 1%.", "In so low a symmetry the expansion's principal directions needn't be the cell's axes. That of the lowest coefficient lies at 22° to a, 90° to b and 78° to c, and that of the highest at 90° to a, 0° to b and 90° to c. At the rate that holds at 300 K, β changes by +0.02° for each 1000 K.", "In DFT the crystal has no imaginary mode at the wavevectors that were calculated for these numbers, near the volume that zero-point motion gives it. It is stable throughout the zone in the learned potential PET-OMAD, on a structure that the potential relaxed and DFT didn't.", "A separate calculation of its harmonic spectrum, by frozen waves, found no imaginary mode at its own wavevectors."]}, "run_times": {"this_property": ["The learned potential PET-OMAD, relaxation, and quasi-harmonic phonons in supercells (13-atom unit cell): 9.4 min on 4 vCPUs (AMD EPYC).", "The learned potential PET-MAD, relaxation, and quasi-harmonic phonons in supercells (13-atom unit cell): 12 min on 4 vCPUs (AMD EPYC).", "The learned potential PET-OMat, relaxation, and quasi-harmonic phonons in supercells (13-atom unit cell): 9.2 min on 4 vCPUs (AMD EPYC).", "r²SCAN single point, 56 runs (13 atoms, 225 k-points): 9 to 22 s each on 4 vCPUs (Intel Xeon), summing to 12 min.", "r²SCAN single point, 880 runs: from 5 s (26 atoms, 64 k-points) to 61 s (52 atoms, 36 k-points) on 16 vCPUs, summing to 3.5 h.", "Together these used 58 vCPU-hours."]}}